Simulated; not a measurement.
{"formula": "C8H9NS", "space_group": "P2_1/c", "property": "effective masses", "method": {"name": "r²SCAN+rVV10 without spin–orbit coupling or phonons, as the bare bands' conductivity masses, averaged over each edge's carriers at 300 K", "program": "The DFT code and BoltzTraP2 26.3.1"}, "notes": ["A carrier's mass is the harmonic mean over directions.", "The distance to the next band is the least at one k-point, among the states within 0.1 eV of the edge.", "Coordinates of k are in the reciprocal axes of the conventional cell.", "The remaining notes are on the crystal's structure and ground state.", "In a crystal of molecules, the gap in r²SCAN+rVV10 was typically 35 to 45% narrower than by G₀W₀ in our tests."], "values": {"electron_mass_mₑ": 9.0, "electron_masses_by_direction_mₑ": {"at 2° from the normal to the bc plane": 4.2, "along b": 20, "at 2° from c": 23}, "electron_density_of_states_mass_mₑ": 11, "effective_density_of_conduction_states_at_300_K_per_cm3": 9.8e+20, "conduction_bottom_at": "near k = (0, 0.25, 0.33)", "distance_to_the_next_conduction_band_eV": 0.0, "hole_mass_mₑ": 6.5, "hole_masses_by_direction_mₑ": {"at 14° from the normal to the ab plane": 3.5, "along b": 11, "at 14° from a": 12}, "hole_density_of_states_mass_mₑ": 7.0, "effective_density_of_valence_states_at_300_K_per_cm3": 4.7e+20, "valence_top_at": "Γ", "distance_to_the_next_valence_band_eV": 0.0}, "structure": {"cell": {"a": 7.054, "b": 10.783, "c": 9.635, "beta": 95.25}, "sites": [["C", "4e", 0.036, 0.0314, 0.186], ["C", "4e", 0.0747, 0.6937, 0.1145], ["C", "4e", 0.1104, 0.1458, 0.3972], ["C", "4e", 0.1455, 0.5828, 0.3285], ["C", "4e", 0.1675, 0.061, 0.2985], ["C", "4e", 0.202, 0.6636, 0.2278], ["C", "4e", 0.2452, 0.1944, 0.5122], ["C", "4e", 0.3578, -0.0018, 0.3141], ["H", "4e", 0.0774, 0.5346, 0.6095], ["H", "4e", 0.1168, 0.7563, 0.0346], ["H", "4e", 0.1151, 0.0931, 0.6536], ["H", "4e", 0.2455, 0.5569, 0.4159], ["H", "4e", 0.2978, 0.1867, 0.7258], ["H", "4e", 0.3444, 0.7022, 0.2374], ["H", "4e", 0.3482, 0.5906, 0.8687], ["H", "4e", 0.4078, 0.5211, 0.7124], ["H", "4e", 0.4651, 0.054, 0.3738], ["N", "4e", 0.2175, 0.1563, 0.6388], ["S", "4e", 0.4125, 0.203, 0.9775]], "relaxed_in": "r²SCAN+rVV10", "starting_structure": "a measured one from the Crystallography Open Database"}, "ground_state": {"method": "r²SCAN+rVV10", "program": "dft", "energy_above_hull_meV_per_atom": 137, "magnetic_order": "none"}, "notes_on_the_results": {"on_the_method": {"known_error": "We have no test on crystals of molecules or on bands as narrow as its electrons' and holes', whose masses depend strongly on the functional, and whose real carriers often hop as small polarons."}}, "run_times": {"this_property": ["r²SCAN+rVV10 single point with band energies, 6 runs (76 atoms, 16 k-points): from 6 s (bands at 2 k-points) to 61 s (bands at 320 k-points) on 16 vCPUs, summing to 3.1 min.", "BoltzTraP2, band interpolation and Boltzmann transport (76 atoms, 8 bands, 267 irreducible k-points): 3 s on 4 vCPUs (AMD EPYC).", "Together these used 50 vCPU-minutes."]}}